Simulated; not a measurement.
{"formula": "La2Si2O7", "space_group": "P-1", "property": "Bader charges", "method": {"name": "r²SCAN, with Bader's analysis of the density", "program": "our DFT code", "known_error": "In our tests on over 100 crystals, our DFT code's and VASP's mean charges of an element differed by 0.01 e in the median, and by about 0.3 e at most, in perchlorates, where our DFT code's match a calculation with all the electrons."}, "notes": ["Sites are numbered by element in the order of the structure's list, and are given only where an element's atoms differ by 0.05 e or more.", "A Bader charge is not an oxidation state: in a salt it's usually smaller, and in an alloy it also counts how the atoms share the space.", "Our own script averages the atoms' charges, and gives any maximum of the density on a bond between two like atoms of a non-metal or metalloid to those atoms.", "The remaining notes are on the crystal's structure and ground state.", "A crystal with this formula and space group has been made, but this one began from another, predicted structure, and needn't have the same arrangement of atoms.", "The gap in r²SCAN is typically 20 to 30% too narrow, by our tests."], "caution": "The crystal's structure or ground state is in some doubt; see the notes after the results.", "values": {"mean_charges_e": {"La": 2.26, "Si": 3.31, "O": -1.59}, "charges_of_unlike_sites_e": {"O1": -1.57, "O2": -1.56, "O3": -1.58, "O4": -1.59, "O5": -1.58, "O6": -1.58, "O7": -1.57, "O8": -1.69, "O9": -1.59, "O10": -1.56, "O11": -1.56, "O12": -1.58, "O13": -1.68, "O14": -1.57}, "mean_basin_volumes_Å3": {"La": 18.2, "Si": 2.8, "O": 15.3}}, "structure": {"cell": {"a": 6.857, "b": 6.949, "c": 12.534, "alpha": 86, "beta": 90.03, "gamma": 89.63}, "sites": [["La", "2i", 0.0531, 0.17, 0.1201], ["La", "2i", 0.12, 0.4157, 0.3621], ["La", "2i", 0.3499, 0.6763, 0.1004], ["La", "2i", 0.3573, 0.2457, 0.629], ["Si", "2i", 0.1457, 0.3457, 0.8832], ["Si", "2i", 0.155, 0.8738, 0.3921], ["Si", "2i", 0.3731, 0.7587, 0.5962], ["Si", "2i", 0.4888, 0.8227, 0.8215], ["O", "2i", 0.0019, 0.5027, 0.8196], ["O", "2i", 0.0076, 0.8287, 0.078], ["O", "2i", 0.0229, 0.2663, 0.5645], ["O", "2i", 0.0843, 0.07, 0.3274], ["O", "2i", 0.2293, 0.5818, 0.6187], ["O", "2i", 0.2447, 0.4045, 0.9941], ["O", "2i", 0.2933, 0.7328, 0.3235], ["O", "2i", 0.2916, 0.9172, 0.5001], ["O", "2i", 0.3092, 0.7836, 0.9027], ["O", "2i", 0.3229, 0.276, 0.81], ["O", "2i", 0.368, 0.0146, 0.136], ["O", "2i", 0.3742, 0.3606, 0.2052], ["O", "2i", 0.3962, 0.8954, 0.6986], ["O", "2i", 0.4216, 0.3234, 0.4436]], "relaxed_in": "r²SCAN", "starting_structure": "a calculated one from the Open Quantum Materials Database"}, "ground_state": {"method": "r²SCAN", "program": "our DFT code", "energy_above_hull_meV_per_atom": 17, "magnetic_order": "none"}, "notes_on_the_results": {"notes": ["The remaining notes are on the crystal's structure and ground state.", "The crystal lies 17 meV per atom above another structure of this formula, in space group P4_1."]}, "run_times": {"this_property": ["Our DFT code, r²SCAN single point with Bader charges (44 atoms, 64 k-points): 45 s on 16 vCPUs (AMD EPYC)."]}}